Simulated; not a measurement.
{"formula": "Na2NpO3", "space_group": "C2/m", "property": "relaxed structure and formation energy", "method": {"name": "r²SCAN", "program": "dft", "known_error": "On compounds of Pa to Cm in our tests, with or without rVV10, it missed over 50 measured formation enthalpies by 0.07 to 0.08 eV per atom and 147 volumes by 2.2% on average."}, "notes": ["A learned potential took the relaxation's first steps, and DFT finished it. No distortion of lower symmetry was looked for, except any that an order of spins or orbitals brings, so the crystal may be unstable against one.", "The values with spin–orbit coupling rest on a further run, with no atom moved and the spins started along c. All the others leave it out. With Pa to Cm we haven't tested the coupling's effect on the formation energy against measurement, and it can differ much between functionals and between programs.", "The hull is built from a list of measured and predicted phases of these elements, in the same method. Most of those were relaxed by a learned potential and then loosely by DFT, which in a few left the potential's cell as it was.", "In our tests the cohesive energies of Th to Cm missed by up to 1 eV per atom.", "A label such as Na1 counts that element's sites, in the structure's order.", "The formation energy is relative to bcc Na, α-Np and O₂ molecules.", "Our list of phases has no other structure of this formula, so none was compared.", "A partly filled 5f shell has several states in r²SCAN, and a calculation can end in one that is up to 0.1 eV per atom above the lowest, with another gap and another ranking of the magnetic orders.", "The moments on neptunium are the spins alone, without the orbital moment, which opposes the spin and is usually as large or larger. The real moments on neptunium, and their order, may be quite different, or they may vanish.", "Neptunium has no stable isotope, so this crystal is radioactive.", "With spin–orbit coupling a gap in r²SCAN is usually too narrow, so it needn't be nearer the real one than the gap without.", "r²SCAN can choose the wrong magnetic order, or give one to a crystal that really has none."], "caution": "Some of these results are doubtful; see the notes after them.", "values": {"formation_energy_eV_per_atom": -2.665, "energy_above_hull_meV_per_atom": 0, "cohesive_energy_eV_per_atom": 5.17, "band_gap_eV": 1.34, "gap_is_direct": true, "least_direct_gap_eV": 1.34, "density_g_per_cm3": 6.46, "volume_Å3_per_atom": 14.19, "magnetic_order": "antiferromagnetic", "kind_of_order_is_decided_in_this_method": true, "net_moment_μB_per_formula_unit": 0.0, "formation_energy_with_spin_orbit_eV_per_atom": -2.666, "band_gap_with_spin_orbit_eV": 1.16, "dimensions_of_bonding": 3, "is_polar": false, "nearest_neighbours_Å": {"Np–O": 2.25, "Na–O": 2.38}, "neighbours": {"Na1": "6 O (2 at 2.38 and 4 at 2.59 Å) [NaO₆ octahedron, angles 83 to 97°]", "Na2": "6 O (4 at 2.48 and 2 at 2.50 Å) [NaO₆ octahedron, angles 82 to 98°]", "Na3": "6 O (2 at 2.44, 2 at 2.51 and 2 at 2.63 Å) [NaO₆ octahedron, angles 81 to 99°]", "Np": "6 O (2 at 2.25, 2 at 2.26 and 2 at 2.27 Å) [NpO₆ octahedron, angles 80 to 95°]", "O1": "2 Np at 2.27 Å and 4 Na (1 at 2.38, 1 at 2.50 and 2 at 2.51 Å)", "O2": "2 Np at 2.25 and 2.26 Å and 4 Na at 2.44 to 2.63 Å"}, "shortest_distances_of_other_pairs_Å": {"Na–Na": 3.25, "Na–Np": 3.39, "Np–Np": 3.45}, "lowest_mixture_of_other_formulas": [{"formula": "Na3NpO4", "space_group": "Fmmm", "share_of_atoms": 0.667, "formation_energy_eV_per_atom": -2.541}, {"formula": "NpO2", "space_group": "Fm-3m", "share_of_atoms": 0.25, "formation_energy_eV_per_atom": -3.689, "structure_is_from": "the Materials Project"}, {"formula": "Na", "share_of_atoms": 0.083}], "energy_above_that_mixture_meV_per_atom": -48}, "structure": {"cell": {"a": 5.994, "b": 10.34, "c": 5.858, "beta": 110.32}, "sites": [["Na", "2a", 0, 0, 0], ["Na", "2d", 0, 0.5, 0.5], ["Na", "4g", 0, 0.3429, 0], ["Np", "4h", 0, 0.1672, 0.5], ["O", "4i", 0.2122, 0, 0.7234], ["O", "8j", 0.2438, 0.1819, 0.2819]], "relaxed_in": "r²SCAN", "before_relaxation": {"source": "a calculated one from the Alexandria database", "space_group": "C2/m", "cell": {"a": 5.971, "b": 10.31, "c": 5.942, "beta": 110.01}, "sites": [["Na", "2a", 0, 0, 0], ["Na", "2d", 0, 0.5, 0.5], ["Na", "4g", 0, 0.3415, 0], ["Np", "4h", 0, 0.167, 0.5], ["O", "4i", 0.21, 0, 0.7209], ["O", "8j", 0.2442, 0.1825, 0.285]]}}, "notes_on_the_results": {"notes": ["Through their 6 O, Na1 and Na3 each share edges with 8 Na and 4 Np, and corners with 2 Na (Na–O–Na 169 to 170°) and 4 Np. Through its 6 O, Na2 shares edges with 6 Na and 6 Np, and corners with 6 Na (Na–O–Na 169 to 170°). Through its 6 O, Np shares edges with 9 Na and 3 Np, and corners with 6 Na.", "The relaxed crystal is itself among the listed phases, one from Alexandria.", "Its gap is called direct or indirect in the zone of the magnetic cell, which is 4 times as large as the crystal's primitive cell and folds its bands. r²SCAN puts the filled 5f levels of neptunium too high and the empty ones too low, so the real gap may be much wider than r²SCAN's, as it was by 1.5 to 2 eV in our tests of three dioxides.", "Its band edges weren't searched for again with spin–orbit coupling, so its gap with that may be too wide."]}, "run_times": {"relaxation_and_ground_state": ["The learned potential PET-OMat, first guess at the structure, which DFT may not use (12 atoms): 8 s on 4 vCPUs (Intel Xeon).", "r²SCAN single point, 4 runs (12 atoms, 4×4×4 k-mesh): from 15 s (light settings) to 43 s (spin-polarised) on 4 vCPUs (Intel Xeon), summing to 2.4 min.", "r²SCAN single point, 13 runs (spin-polarised): from 10 s (24 atoms, 32 k-points, light settings) to 3.4 min (48 atoms, 16 k-points, light settings) on 16 vCPUs, summing to 7.4 min.", "r²SCAN single point (48 atoms, 72 k-points, spin-polarised): 15 min on 32 vCPUs (Intel Xeon).", "r²SCAN relaxation, 2 runs (spin-polarised): 38 s (12 atoms, 4×4×4 k-mesh, 6 steps) and 6.4 min (48 atoms, 18 k-points, 5 steps) on 16 vCPUs.", "r²SCAN single point with band energies, 2 runs (48 atoms, 72 k-points, spin-polarised): 13 min (bands at 45 k-points) and 16 min (bands at 68 k-points) on 32 vCPUs (Intel Xeon).", "r²SCAN single point with band energies (48 atoms, 12 k-points, bands at 11 k-points, spin-polarised): 4.1 min on 16 vCPUs (AMD EPYC).", "r²SCAN+SOC single point with band energies (48 atoms, 12 k-points, bands at 11 k-points): 40 min on 16 vCPUs (AMD EPYC).", "Together these used 39 vCPU-hours."]}}